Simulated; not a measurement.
{"what": "the O 1s XPS line, atom by atom", "series": ["the O 1s line in this stack, by the atom's bonds and depth, with typical atoms of the commonest and the most unlike bondings", "the core lines of HfO₂/SiO₂ on Si(001) and of stacks of the same bonding, by the channel's share of Ge", "the O 1s line of a film, from that of the amorphous SiO₂ beside it, by the film", "the O 1s line of O in each bonding at an interface, from that of the amorphous SiO₂ there, by the stack"], "stack": "HfO₂/SiO₂ on Si₀.₅Ge₀.₅(001)", "model": "The clean cell has 289 atoms and is 10.9 × 10.9 Å in the plane. It repeats 16 Å of Si₀.₅Ge₀.₅, 6 Å of amorphous SiO₂, 10 Å of amorphous HfO₂ and 6 Å of amorphous SiO₂, with no vacuum. The cell is a periodic stack of 16 Å of Si₀.₅Ge₀.₅(001), at Si's r²SCAN lattice in the plane, and 10 Å of amorphous HfO₂, of about 9.5 g/cm³, with 6 Å of amorphous SiO₂ between them on each side. The alloy is ordered, and its outermost plane on each face is all Si. The channel's two faces have 24 Si–O and 4 Si–H bonds, and 2 Si–Si between their own atoms. The film has just enough oxygen to close every shell. The learned potentials NEP89 and PET-MAD melted the film and cooled it over about 160 ps, with restraints that kept the faces' chosen bonds, the layers and a small dipole, and kept it from crystallising. It was chosen from several such quenches for a clean gap and a weak field in the channel, in r²SCAN, as HfO₂/SiO₂ on Si(001), whose elements were then changed. r²SCAN made and undid 12 defects in it, to let it settle, and relaxed its atoms and its period. A real interface has many local structures, and this is only one model.", "method": "XPS binding energies by ΔSCF in VASP 6.6.1, with plane waves to 420 eV and PAW potentials, in the screened hybrid HSE06, the meta-GGA r²SCAN and the GGA PBEsol, each self-consistent. A binding energy is the total energy with one core electron taken from one atom, less the ground state's, with the atoms held. The valence electrons relax about the hole. The hole is spherical and has no spin, and the other core electrons are frozen, so there are no multiplets, spin–orbit splittings, satellites or widths. The structures were relaxed beforehand in our DFT code's HSE06. The runs have the one k-point (¼, ¼, ¼). The electron leaves the cell, and the hole's periodic images are removed by this study's own solution of Komsa and Pasquarello's model, with the layers' calculated optical permittivities. That leaves a lone hole at its nearest interface, with the thick layer on each side going on for ever, and with any layer of under 8.5 Å between them as it is. No layer has free carriers. The PAW files are Ge_d_GW, H, Hf_sv_GW, O and Si_GW. VASP's warning from BRMIX comes once, as a charged cell's run starts from neutral atoms' densities, and is harmless there. Where mixing didn't settle, a run went on by direct minimisation, and any error from FEXCP is that first try's.", "known_errors": "Against measurements, this study's HSE06 values (r²SCAN's at metals) were off on average by 0.32 eV (28.4%) in 55 shifts of atoms at interfaces or defects (with the right sign in 50 of the 51 of 0.3 eV or more), 0.33 eV (12.1%) in 16 shifts between layers (with the right sign in 16 of the 16 of 0.3 eV or more) and 0.42 eV (42% of a typical shift of 1 eV) in 38 lines counted from another element's or from a metal's Fermi level. Our marks are 25% with nine right signs in ten for each of the first two groups, and 0.5 eV for the third. By those, the first misses. Without GeO₂'s values, whose miss led us to change Ge's PAW file, the first group was 0.29 eV (26.6%) off, and the first misses. 49 more measured values have no calculated one. A measured peak's assignment to a bonding is itself often inferred, and some were measured on another shell, as Ga's and Ge's 3d. Of the shifts in the first two groups, O's 12 were 0.50 eV (32.1%) off. As a test of the frozen core, HSE06's shifts between gas molecules were set against all-electron ΔSCF in PySCF: O 1s was, on average over 15 shifts, 0.02 eV (1%) off. In r²SCAN, a cell of twice the area moved six shifts in three clean stacks by up to 0.04 eV (4% of a shift of 1 eV), and a 4 × 4 mesh of k-points by up to 0.01. A shift between two layers includes this model's interface dipole. Its error can only be judged from the band offsets, which have the functional's own error too. In our DFT code's HSE06 its barrier for holes from amorphous HfO₂ into amorphous SiO₂, as a mean over its interfaces, is 0.54 eV (53%) under the median of 2 laboratories' measurements.", "notes": ["No value is given where the far atoms' levels don't move as a lone hole would move them, so that its images can't be removed. That is so in HSE06 for O270.", "A hole and its periodic images can pull an empty level under the filled ones, and the lowest state then has electrons in that level, which sudden photoemission need not put there. Where that happened or was likely, or the run didn't settle, the value is instead that of the state which direct minimisation reaches from the ground state's orbitals, with no empty bands, of which VASP warns. That is so in r²SCAN and PBEsol for O270, O247, O142, O158, O200 and O184, and in HSE06, r²SCAN and PBEsol for O201 and O279, and in PBEsol for O264."], "conventions": "A shift is positive where the binding energy is higher, and counts from a layer's mean line in the clean stack: O 1s from that of the amorphous SiO₂ between interfaces 1 and 2. A mean line is that of the layer's regular inner atoms, with their mean initial state and the mean screening of up to three of them. A shift's initial-state part is that of the core's Kohn–Sham level in the ground state, and its final-state part is the rest, which comes from how the hole is screened. Each binding energy is calculated as a difference from the same line in a gas, and put on an absolute scale by the measured O 1s at 539.9 eV in H₂O (as given in Huang, J. Chem. Theory Comput., 20, 7990, 2024). A shift uses no measured value. The valence edge of Si₀.₅Ge₀.₅ is its bulk's, at the layer's middle in the clean stack, in each functional's own bands, and a crystal's includes spin–orbit coupling. Its distance from this cell's last filled level is our DFT code's, with r²SCAN's for PBEsol. A measurement from the Fermi level is higher by that level's height over the edge. An IAO charge is an atom's charge in our DFT code's intrinsic atomic orbitals, in HSE06, without the hole. Atoms keep their numbers in the clean stack. A depth counts from the plane that divides two layers, which an interface's own atoms can lie on either side of. Interface 1 is the upper (001) face of Si₀.₅Ge₀.₅ under SiO₂. Interface 2 is the first interface of SiO₂ with HfO₂. Interface 3 is the second interface of SiO₂ with HfO₂. Interface 4 is the lower (001) face of Si₀.₅Ge₀.₅ under SiO₂.", "mean_lines": [{"line": "O 1s", "layer": "amorphous SiO₂ between interfaces 1 and 2", "inner_atoms": 14, "of_which_a_hole_counts_in_the_mean": 3, "shift_eV": "the zero", "O 1s binding energy from the valence edge of Si₀.₅Ge₀.₅, eV": {"HSE06": 532.53, "r²SCAN": 532.81, "PBEsol": 532.93}, "standard_deviation_of_their_initial_state_shifts_in_PBEsol_eV": 0.16, "slope_of_the_layer's_initial_state_shifts_along_z_in_PBEsol_eV_per_nm": -0.36, "part of the line that is screening by the other layers, in the continuum model, eV": -0.55}, {"line": "O 1s", "layer": "amorphous HfO₂", "inner_atoms": 27, "of_which_a_hole_counts_in_the_mean": 2, "shift_eV": {"HSE06": -1.42, "r²SCAN": -1.46, "PBEsol": -1.39}, "O 1s binding energy from the valence edge of Si₀.₅Ge₀.₅, eV": {"HSE06": 531.11, "r²SCAN": 531.35, "PBEsol": 531.54}, "standard_deviation_of_their_initial_state_shifts_in_PBEsol_eV": 0.23, "slope_of_the_layer's_initial_state_shifts_along_z_in_PBEsol_eV_per_nm": 0.02, "part of the line that is screening by the other layers, in the continuum model, eV": 0.01}, {"line": "O 1s", "layer": "amorphous SiO₂ between interfaces 3 and 4", "inner_atoms": 16, "of_which_a_hole_counts_in_the_mean": 3, "shift_eV": {"HSE06": -0.02, "r²SCAN": -0.03, "PBEsol": -0.04}, "O 1s binding energy from the valence edge of Si₀.₅Ge₀.₅, eV": {"HSE06": 532.51, "r²SCAN": 532.78, "PBEsol": 532.89}, "standard_deviation_of_their_initial_state_shifts_in_PBEsol_eV": 0.33, "slope_of_the_layer's_initial_state_shifts_along_z_in_PBEsol_eV_per_nm": -0.12, "part of the line that is screening by the other layers, in the continuum model, eV": -0.56}], "atoms_with_a_hole": [{"atom": "O272", "place": "2.4 Å into the amorphous SiO₂ from interface 1", "bonds_angstrom": {"Si119": 1.639, "Si217": 1.644}, "bond_angles_degrees": [163], "iao_charge": -0.91, "O 1s shift, eV": {"HSE06": 0.08, "r²SCAN": 0.09, "PBEsol": 0.09}, "parts_of_PBEsol's_shift_eV": {"initial_state": 0.22, "final_state": -0.13}}, {"atom": "O205", "place": "2.5 Å into the amorphous SiO₂ from interface 1", "bonds_angstrom": {"Si275": 1.615, "Si175": 1.615}, "bond_angles_degrees": [146], "iao_charge": -0.92, "O 1s shift, eV": {"HSE06": -0.04, "r²SCAN": -0.04, "PBEsol": -0.03}, "parts_of_PBEsol's_shift_eV": {"initial_state": -0.04, "final_state": 0.01}}, {"atom": "O289", "place": "3.0 Å into the amorphous SiO₂ from interface 2", "bonds_angstrom": {"Si251": 1.599, "Si138": 1.603}, "bond_angles_degrees": [157], "iao_charge": -0.92, "O 1s shift, eV": {"HSE06": -0.07, "r²SCAN": -0.07, "PBEsol": -0.06}, "parts_of_PBEsol's_shift_eV": {"initial_state": -0.18, "final_state": 0.12}}, {"atom": "O201", "place": "2.0 Å into the amorphous SiO₂ from interface 2", "bonds_angstrom": {"Si138": 1.635, "Hf140": 1.957}, "bond_angles_degrees": [127], "iao_charge": -0.84, "O 1s shift, eV": {"HSE06": -0.7, "r²SCAN": -0.74, "PBEsol": -0.7}, "parts_of_PBEsol's_shift_eV": {"initial_state": -0.15, "final_state": -0.55}}, {"atom": "O264", "place": "0.1 Å into the amorphous HfO₂ from interface 2", "bonds_angstrom": {"Si135": 1.563, "Hf216": 2.007}, "bond_angles_degrees": [126], "iao_charge": -0.86, "O 1s shift, eV": {"HSE06": -1.62, "r²SCAN": -1.65, "PBEsol": -1.57}, "parts_of_PBEsol's_shift_eV": {"initial_state": -1.1, "final_state": -0.47}}, {"atom": "O158", "place": "1.9 Å into the amorphous HfO₂ from interface 2", "bonds_angstrom": {"Hf245": 2.108, "Hf144": 2.138, "Hf230": 2.265, "Hf260": 2.326}, "iao_charge": -0.81, "O 1s shift, eV": {"HSE06": -1.19, "r²SCAN": -1.27, "PBEsol": -1.2}, "parts_of_PBEsol's_shift_eV": {"initial_state": 0.05, "final_state": -1.25}}, {"atom": "O200", "place": "2.0 Å into the amorphous HfO₂ from interface 2", "bonds_angstrom": {"Si135": 1.705, "Hf208": 2.263, "Hf176": 2.301, "Hf255": 2.331}, "iao_charge": -0.85, "O 1s shift, eV": {"HSE06": -0.28, "r²SCAN": -0.33, "PBEsol": -0.31}, "parts_of_PBEsol's_shift_eV": {"initial_state": 0.6, "final_state": -0.91}}, {"atom": "O142", "place": "4.3 Å into the amorphous HfO₂ from interface 2", "bonds_angstrom": {"Hf168": 2.079, "Hf123": 2.12, "Hf255": 2.157}, "bond_angles_degrees": [107, 108, 144], "iao_charge": -0.79, "O 1s shift, eV": {"HSE06": -1.68, "r²SCAN": -1.71, "PBEsol": -1.63}, "parts_of_PBEsol's_shift_eV": {"initial_state": -0.26, "final_state": -1.37}}, {"atom": "O270", "place": "4.5 Å into the amorphous HfO₂ from interface 2", "bonds_angstrom": {"Hf174": 2.001, "Hf268": 2.047, "Hf123": 2.223}, "bond_angles_degrees": [107, 116, 133], "iao_charge": -0.74, "O 1s shift, eV": {"r²SCAN": -1.09, "PBEsol": -1.02}, "parts_of_PBEsol's_shift_eV": {"initial_state": 0.23, "final_state": -1.25}}, {"atom": "O279", "place": "4.8 Å into the amorphous HfO₂ from interface 3", "bonds_angstrom": {"Hf274": 2.094, "Hf283": 2.171, "Hf148": 2.288, "Hf174": 2.49}, "iao_charge": -0.81, "O 1s shift, eV": {"HSE06": -0.8, "r²SCAN": -0.89, "PBEsol": -0.87}, "parts_of_PBEsol's_shift_eV": {"initial_state": 0.57, "final_state": -1.44}}, {"atom": "O247", "place": "3.6 Å into the amorphous HfO₂ from interface 3", "bonds_angstrom": {"Hf150": 1.968, "Hf168": 2.071, "Hf123": 2.273}, "bond_angles_degrees": [93, 103, 131], "iao_charge": -0.74, "O 1s shift, eV": {"HSE06": -1.38, "r²SCAN": -1.42, "PBEsol": -1.34}, "parts_of_PBEsol's_shift_eV": {"initial_state": 0.0, "final_state": -1.34}}, {"atom": "O235", "place": "0.1 Å into the amorphous HfO₂ from interface 3", "bonds_angstrom": {"Si181": 1.602, "Hf278": 2.093, "Hf202": 2.228}, "bond_angles_degrees": [94, 125, 139], "iao_charge": -0.86, "O 1s shift, eV": {"HSE06": -0.52, "r²SCAN": -0.58, "PBEsol": -0.56}, "parts_of_PBEsol's_shift_eV": {"initial_state": -0.01, "final_state": -0.55}}, {"atom": "O280", "place": "0.1 Å into the amorphous HfO₂ from interface 3", "bonds_angstrom": {"Si198": 1.591, "Hf250": 2.007}, "bond_angles_degrees": [160], "iao_charge": -0.87, "O 1s shift, eV": {"HSE06": -1.01, "r²SCAN": -1.03, "PBEsol": -1.02}, "parts_of_PBEsol's_shift_eV": {"initial_state": -0.43, "final_state": -0.59}}, {"atom": "O184", "place": "0.1 Å into the amorphous SiO₂ from interface 3", "bonds_angstrom": {"Hf266": 1.948, "Hf278": 2.039, "Hf170": 2.227}, "bond_angles_degrees": [107, 110, 136], "iao_charge": -0.72, "O 1s shift, eV": {"HSE06": -1.1, "r²SCAN": -1.17, "PBEsol": -1.07}, "parts_of_PBEsol's_shift_eV": {"initial_state": 0.01, "final_state": -1.08}}, {"atom": "O147", "place": "0.1 Å into the amorphous SiO₂ from interface 3", "bonds_angstrom": {"Si211": 1.612, "Hf206": 2.011}, "bond_angles_degrees": [141], "iao_charge": -0.88, "O 1s shift, eV": {"HSE06": -1.39, "r²SCAN": -1.4, "PBEsol": -1.36}, "parts_of_PBEsol's_shift_eV": {"initial_state": -0.7, "final_state": -0.66}}, {"atom": "O186", "place": "0.4 Å into the amorphous SiO₂ from interface 3", "bonds_angstrom": {"Si222": 1.608, "Hf170": 2.109, "Hf278": 2.256}, "bond_angles_degrees": [98, 107, 134], "iao_charge": -0.85, "O 1s shift, eV": {"HSE06": -0.37, "r²SCAN": -0.43, "PBEsol": -0.4}, "parts_of_PBEsol's_shift_eV": {"initial_state": 0.23, "final_state": -0.63}}, {"atom": "O192", "place": "0.6 Å into the amorphous SiO₂ from interface 3", "bonds_angstrom": {"Si166": 1.669, "Si198": 1.688, "Hf266": 2.485}, "bond_angles_degrees": [93, 129, 133], "iao_charge": -0.91, "O 1s shift, eV": {"HSE06": 0.51, "r²SCAN": 0.47, "PBEsol": 0.45}, "parts_of_PBEsol's_shift_eV": {"initial_state": 0.71, "final_state": -0.26}}, {"atom": "O199", "place": "2.4 Å into the amorphous SiO₂ from interface 3", "bonds_angstrom": {"Si185": 1.613, "Si211": 1.639}, "bond_angles_degrees": [124], "iao_charge": -0.92, "O 1s shift, eV": {"HSE06": -0.28, "r²SCAN": -0.3, "PBEsol": -0.29}, "parts_of_PBEsol's_shift_eV": {"initial_state": -0.29, "final_state": 0.0}}, {"atom": "O213", "place": "2.6 Å into the amorphous SiO₂ from interface 4", "bonds_angstrom": {"Si131": 1.61, "Si257": 1.633}, "bond_angles_degrees": [147], "iao_charge": -0.92, "O 1s shift, eV": {"HSE06": -0.06, "r²SCAN": -0.08, "PBEsol": -0.08}, "parts_of_PBEsol's_shift_eV": {"initial_state": 0.01, "final_state": -0.09}}, {"atom": "O194", "place": "2.6 Å into the amorphous SiO₂ from interface 4", "bonds_angstrom": {"Si243": 1.639, "Si228": 1.645}, "bond_angles_degrees": [167], "iao_charge": -0.91, "O 1s shift, eV": {"HSE06": 0.15, "r²SCAN": 0.15, "PBEsol": 0.12}, "parts_of_PBEsol's_shift_eV": {"initial_state": 0.31, "final_state": -0.19}}], "agreement_of_the_functionals_on_those_shifts": {"margin": 0.1, "all methods": {"on_each_atom's_sign": {"agree": 16, "disagree": 0, "too_close_to_tell": 4}, "on_each_pair's_order": {"agree": 176, "disagree": 0, "too_close_to_tell": 14}}, "PBEsol against r²SCAN": {"on_each_atom's_sign": {"agree": 16, "disagree": 0, "too_close_to_tell": 4}, "on_each_pair's_order": {"agree": 178, "disagree": 0, "too_close_to_tell": 12}, "mean_difference": 0.032, "mean_absolute_difference_as_percent_of_the_mean_size": 5.0, "mean_absolute_difference_in_changes_between_atoms_as_percent_of_their_mean_size": 5.5}, "HSE06 against r²SCAN": {"on_each_atom's_sign": {"agree": 15, "disagree": 0, "too_close_to_tell": 4}, "on_each_pair's_order": {"agree": 159, "disagree": 0, "too_close_to_tell": 12}, "mean_difference": 0.0342, "mean_absolute_difference_as_percent_of_the_mean_size": 4.8, "mean_absolute_difference_in_changes_between_atoms_as_percent_of_their_mean_size": 4.3}}, "PBEsol's initial-state shifts of all the O atoms, with no hole": [{"layer": "amorphous SiO₂ between interfaces 1 and 2", "bonded_to": "two Hf and one Si", "atoms": 3, "mean_eV": 0.1, "range_eV": [-0.09, 0.37]}, {"layer": "amorphous SiO₂ between interfaces 1 and 2", "bonded_to": "one Hf and one Si", "atoms": 6, "mean_eV": -0.52, "range_eV": [-0.96, -0.15]}, {"layer": "amorphous SiO₂ between interfaces 1 and 2", "bonded_to": "two Si", "atoms": 24, "mean_eV": 0.0, "range_eV": [-0.24, 0.41]}, {"layer": "amorphous HfO₂", "bonded_to": "three Hf", "atoms": 42, "mean_eV": -0.1, "range_eV": [-0.53, 0.44]}, {"layer": "amorphous HfO₂", "bonded_to": "four Hf", "atoms": 7, "mean_eV": 0.11, "range_eV": [-0.25, 0.57]}, {"layer": "amorphous HfO₂", "bonded_to": "three Hf and one Si", "atoms": 2, "mean_eV": 0.59, "range_eV": [0.58, 0.6]}, {"layer": "amorphous HfO₂", "bonded_to": "two Hf and one Si", "atoms": 9, "mean_eV": 0.18, "range_eV": [-0.25, 0.41]}, {"layer": "amorphous HfO₂", "bonded_to": "one Hf and one Si", "atoms": 3, "mean_eV": -0.55, "range_eV": [-1.1, -0.12]}, {"layer": "amorphous SiO₂ between interfaces 3 and 4", "bonded_to": "three Hf", "atoms": 1, "mean_eV": 0.01}, {"layer": "amorphous SiO₂ between interfaces 3 and 4", "bonded_to": "two Hf and one Si", "atoms": 3, "mean_eV": 0.25, "range_eV": [0.09, 0.42]}, {"layer": "amorphous SiO₂ between interfaces 3 and 4", "bonded_to": "one Hf and one Si", "atoms": 6, "mean_eV": -0.72, "range_eV": [-0.83, -0.55]}, {"layer": "amorphous SiO₂ between interfaces 3 and 4", "bonded_to": "two Si and one Hf", "atoms": 2, "mean_eV": 0.81, "range_eV": [0.71, 0.92]}, {"layer": "amorphous SiO₂ between interfaces 3 and 4", "bonded_to": "two Si", "atoms": 22, "mean_eV": 0.03, "range_eV": [-0.61, 0.7]}], "median minutes for one hole on 32 CPUs, with each functional starting from the last one's orbitals": {"PBEsol": 9.9, "r²SCAN": 9.0, "HSE06": 115.8}, "run_times": ["single points of the ground state in VASP, in PBEsol, then r²SCAN, then HSE06 (289 atoms): 10,082 s on 32 vCPUs (AMD EPYC).", "single points with a core hole in VASP, in PBEsol, then r²SCAN, then HSE06, 20 runs (289 atoms): 4,735 to 29,966 s each on 32 vCPUs (AMD EPYC, Intel Xeon).", "single points with a core hole and no empty bands in VASP, from PBEsol's ground state, in PBEsol, then r²SCAN, 6 runs (289 atoms): 1,320 to 2,032 s each on 32 vCPUs (AMD EPYC, Intel Xeon).", "single points with a core hole and no empty bands in VASP, from PBEsol's ground state, in PBEsol, then r²SCAN, then HSE06, 2 runs (289 atoms): 28,375 to 38,440 s each on 32 vCPUs (AMD EPYC).", "single points with a core hole and no empty bands in VASP, from PBEsol's ground state, in PBEsol (289 atoms): 1,281 s on 32 vCPUs (AMD EPYC)."]}